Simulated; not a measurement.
{"formula": "HfZrMn4", "space_group": "P6_3mc", "property": "relaxed structure and formation energy", "method": {"name": "r²SCAN", "program": "dft", "known_error": "On magnetic metals in our tests, it missed measured formation enthalpies by 0.08 eV per atom and volumes by 2% on average. Its competing phases and elements may have used any of our builds. Put on one zero, their energies agreed within 0.13 meV per atom in nine of ten, but about one magnetic run in fifty ended in another state."}, "notes": ["A learned potential took the relaxation's first steps, and DFT finished it. No distortion of lower symmetry was looked for, except any that an order of spins or orbitals brings, so the crystal may be unstable against one.", "The values with spin–orbit coupling rest on a further run, with no atom moved and the spins started along c. All the others leave it out.", "The hull is built from a list of measured and predicted phases of these elements, in the same method. Most of those were relaxed by a learned potential and then loosely by DFT, which in a few left the potential's cell as it was.", "In our tests the cohesive energies of 22 transition metals missed by 0.4 eV per atom on average, and a compound carries its elements' errors in proportion.", "The states at the Fermi level are averaged over about 0.1 eV.", "A label such as Mn1 counts that element's sites, in the structure's order.", "The formation energy is relative to hcp Hf, ω-Zr (lower in r²SCAN than its usual form) and antiferromagnetic δ-Mn (lower in r²SCAN than its usual form).", "r²SCAN can give a metal moments that are too large, or that the real one lacks, and can choose the wrong order.", "r²SCAN's large moments on Mn made several metals' volumes over 5% too large in our tests."], "caution": "Some of these results are doubtful; see the notes after them.", "structure": {"cell": {"a": 5.196, "c": 8.325}, "sites": [["Hf", "2b", "1/3", "2/3", 0], ["Zr", "2b", "1/3", "2/3", 0.3628], ["Mn", "2a", 0, 0, 0.4322], ["Mn", "6c", 0.1709, 0.8291, 0.6813]], "relaxed_in": "r²SCAN", "before_relaxation": {"source": "a calculated one, made by putting other elements into a structure from the Materials Project or the Crystallography Open Database and relaxing it with the learned potential PET-OMat", "space_group": "P6_3mc", "cell": {"a": 4.9, "c": 8.18}, "sites": [["Hf", "2b", "1/3", "2/3", 0], ["Zr", "2b", "1/3", "2/3", 0.3716], ["Mn", "2a", 0, 0, 0.4366], ["Mn", "6c", 0.1707, 0.8293, 0.6858]]}}, "values": {"formation_energy_eV_per_atom": -0.178, "energy_above_hull_meV_per_atom": 3, "cohesive_energy_eV_per_atom": 4.34, "band_gap_eV": 0.0, "states_at_fermi_level_per_eV_per_atom": 0.49, "unenhanced_sommerfeld_coefficient_mJ_per_K2_per_mol_of_atoms": 1.16, "density_g_per_cm3": 8.35, "volume_Å3_per_atom": 16.22, "magnetic_order": "antiferromagnetic", "kind_of_order_is_decided_in_this_method": true, "net_moment_μB_per_formula_unit": 0.0, "formation_energy_with_spin_orbit_eV_per_atom": -0.18, "band_gap_with_spin_orbit_eV": 0.0, "states_at_fermi_level_with_spin_orbit_per_eV_per_atom": 0.5, "dimensions_of_bonding": 3, "is_polar": true, "nearest_neighbours_Å": {"Mn–Mn": 2.53, "Hf–Mn": 3.0, "Zr–Mn": 3.01}, "neighbours": {"Hf": "12 Mn (6 at 3.00, 3 at 3.03 and 3 at 3.05 Å) and 4 Zr (1 at 3.02 and 3 at 3.21 Å)", "Zr": "12 Mn (6 at 3.01, 3 at 3.03 and 3 at 3.06 Å) and 4 Hf (1 at 3.02 and 3 at 3.21 Å)", "Mn1": "6 Mn (3 at 2.58 and 3 at 2.59 Å), 3 Hf at 3.05 Å and 3 Zr at 3.06 Å [icosahedron]", "Mn2": "6 Mn at 2.53 to 2.66 Å, 3 Hf (2 at 3.00 and 1 at 3.03 Å) and 3 Zr (2 at 3.01 and 1 at 3.03 Å) [icosahedron]"}, "lowest_mixture_of_other_formulas": [{"formula": "HfMn2", "space_group": "P6_3/mmc", "share_of_atoms": 0.5, "formation_energy_eV_per_atom": -0.192, "structure_is_from": "the Materials Project"}, {"formula": "ZrMn2", "space_group": "P6_3/mmc", "share_of_atoms": 0.5, "formation_energy_eV_per_atom": -0.171, "structure_is_from": "the Materials Project"}], "energy_above_that_mixture_meV_per_atom": 3}, "notes_on_the_results": {"notes": ["Another structure of this formula, one built by analogy with a form of HfZrFe₄, in space group F-43m, lies 50 meV per atom above the crystal.", "A non-collinear magnetic order, of which none was calculated, is likely to be lower.", "In its magnetic order, a distortion strains the crystal by up to 1.3% and shifts atoms by up to 0.07 Å, which is averaged out in the structure that is given."]}, "run_times": {"relaxation_and_ground_state": ["r²SCAN single point, 5 runs (12 atoms, spin-polarised): from 65 s (196 k-points, light settings) to 4.6 min (75 k-points) on 4 vCPUs (AMD EPYC), summing to 9.4 min.", "r²SCAN relaxation, 10 runs (spin-polarised): from 17 s (12 atoms, 245 k-points, 4 steps) to 2.3 min (12 atoms, 320 k-points, 11 steps) on 16 vCPUs (AMD EPYC), summing to 8.6 min.", "r²SCAN single point, 17 runs (12 atoms, light settings): from 15 s (245 k-points) to 50 s (245 k-points, spin-polarised) on 4 vCPUs (AMD EPYC), summing to 10 min.", "r²SCAN single point, 33 runs (spin-polarised): from 13 s to 86 s (both of those: 12 atoms, 245 k-points, light settings) on 16 vCPUs, summing to 17 min.", "r²SCAN single point with band energies (24 atoms, 224 k-points, bands at 135 k-points, spin-polarised): 2.5 min on 16 vCPUs (AMD EPYC).", "r²SCAN single point with density of states (24 atoms, 54 k-points, 432-point k-mesh for the density of states, spin-polarised): 52 s on 16 vCPUs (AMD EPYC).", "r²SCAN+SOC single point with density of states (24 atoms, 54 k-points, 432-point k-mesh for the density of states): 3.0 min on 16 vCPUs (AMD EPYC).", "Together these used 9.9 vCPU-hours."]}}